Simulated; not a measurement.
{"formula": "CsSbF4", "space_group": "Pbam", "property": "surface energy and band edges", "of": {"face": "(0 1 0)", "termination": "2 F, with half a plane of Sb at 0.73 Å and 2 F at 2.09 Å beneath it as cut"}, "method": {"name": "r²SCAN on a slab, with HSE06 for the band edges that are marked so", "program": "dft", "known_error": "In our tests on ten faces, ionisation energies were on average 0.4 eV off in HSE06 and 0.8 in r²SCAN, and up to 1.1 and 1.7 too low (MgO), and seven faces' affinities 0.3 and 0.4 eV off on average, and up to 0.9 and 1.2; the surface energy is untested."}, "notes": ["The band edges are the crystal's own, and leave out the face's states in the gap.", "The cut isn't flat, but goes round some atoms.", "The cut breaks 13.1 Cs–F (3.18 to 3.31 Å) bonds per nm², for the two new faces together.", "The slab is bare and stoichiometric. A learned potential (PET-OMat) chose its cut and starting positions, from which r²SCAN relaxed it, with its middle held. A reconstruction may have been missed.", "The values leave out spin–orbit coupling.", "The remaining notes are on the crystal's structure and ground state.", "The gap of a halide in r²SCAN is typically 25 to 35% too narrow, by our tests."], "caution": "Some of these results are doubtful; see the notes after them.", "structure": {"cell": {"a": 9.624, "b": 15.711, "c": 6.342}, "sites": [["Cs", "4g", 0.0913, 0.1156, 0], ["Cs", "4h", 0.1391, 0.7622, 0.5], ["Sb", "4g", 0.0288, 0.3712, 0], ["Sb", "4h", 0.2133, 0.499, 0.5], ["F", "4g", 0.1124, 0.7181, 0], ["F", "4h", 0.1629, 0.0968, 0.5], ["F", "8i", 0.11, 0.2949, 0.2237], ["F", "8i", 0.1238, 0.5856, 0.2441], ["F", "8i", 0.159, 0.9527, 0.2797]], "relaxed_in": "r²SCAN", "starting_structure": "a measured one from the Crystallography Open Database", "slab": {"atoms": 96, "thickness_A": 31.4, "surface_cell": {"a": 6.34, "b": 9.62, "gamma": 90.0}}}, "values": {"surface_energy_J_per_m2": 0.15, "ionisation_energy_eV": 7.25, "electron_affinity_eV": 2.15, "ionisation_energy_hse06_eV": 7.75, "electron_affinity_hse06_eV": 1.91, "gap_at_face_eV": 4.93, "filled_surface_states_above_valence_top_eV": 0.16, "tensile_surface_stress_averaged_over_directions_N_per_m": -0.1, "outer_atoms_move_out_from_slab_middle_A": {"F": -0.32}}, "ground_state": {"method": "r²SCAN", "program": "dft", "energy_above_hull_meV_per_atom": 0, "magnetic_order": "none"}, "notes_on_the_results": {"notes": ["The face is weakly bound and r²SCAN lacks long-range dispersion forces, so its surface energy may be too low."]}, "run_times": {"this_property": ["The learned potential PET-OMat, first guess at the structure, which DFT may not use (48 atoms): 10 s on 4 vCPUs (Intel Xeon).", "The learned potential PET-OMat, screening and relaxations of candidate slabs, 4 runs: from 2.3 min (at most 128 atoms, 1 face) to 13 min (at most 200 atoms, 7 faces) on 16 vCPUs, summing to 26 min.", "r²SCAN relaxation in a fixed cell, 6 runs (cell with vacuum): from 2.8 min (48 atoms, 6 k-points, 5 steps) to 93 min (144 atoms, 4 k-points, 8 steps) on 16 vCPUs (AMD EPYC), summing to 2.4 h.", "r²SCAN relaxation in a fixed cell (240 atoms, 4 k-points, cell with vacuum, 10 steps): 3.4 h on 32 vCPUs (Intel Xeon).", "r²SCAN single point, 11 runs: from 18 s (48 atoms, 24 k-points) to 29 min (144 atoms, 4 k-points, cell with vacuum) on 16 vCPUs, summing to 66 min.", "r²SCAN single point (48 atoms, 4 k-points, cell with vacuum): 1.8 min on 4 vCPUs (AMD EPYC).", "r²SCAN single point (240 atoms, 4 k-points, cell with vacuum): 15 min on 32 vCPUs (Intel Xeon).", "r²SCAN single point with band energies, 2 runs (cell with vacuum): 4.3 min (96 atoms, 12 k-points, bands at 14 k-points) and 34 min (144 atoms, 8 k-points, bands at 10 k-points) on 16 vCPUs (AMD EPYC).", "r²SCAN single point with band energies, 2 runs (48 atoms, bands at 1 k-point): 40 s (6 k-points) and 44 s (8 k-points) on 4 vCPUs (Intel Xeon).", "r²SCAN single point with band energies (240 atoms, 4 k-points, bands at 12 k-points, cell with vacuum): 45 min on 32 vCPUs (Intel Xeon).", "HSE06 single point with band energies (48 atoms, 6 k-points, bands at 3 k-points): 5.5 min on 32 vCPUs (AMD EPYC).", "HSE06 single point (48 atoms, 4 k-points, cell with vacuum): 21 min on 16 vCPUs (AMD EPYC).", "HSE06 single point, 2 runs (cell with vacuum): 43 min (96 atoms, 2 k-points) and 1.7 h (144 atoms, 1 k-point) on 32 vCPUs (Intel Xeon).", "Together these used 298 vCPU-hours.", "These runs were for 4 cuts of its faces together."]}}